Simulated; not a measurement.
{"conductor": "AuAl2 (fluorite)", "space_group": "Fm-3m (225)", "shape": "a free-standing (100) film with both faces ending in Al", "atoms_in_the_bare_cut's_repeat": "Al6Au2", "nominal_thickness_nm_at_r²SCAN's_lattice": 0.8, "series": ["The (100) films of AuAl2 (fluorite) with both faces ending in Al", "Conductors' bare films of about 0.7 nm in thickness"], "about": "The ballistic conductance counts the channels that are open along the current, with the atoms at rest. It's the most that this perfect periodic structure could pass, with ideal contacts, and isn't a resistivity: a real line conducts far less once it's longer than a mean free path, and roughness can scatter its surface's states most.", "method": "Plane-wave PAW DFT in VASP, in r²SCAN, PBEsol, RPBE and PBEsol+SOC, at 450 eV, with the datasets Al and Au, about 15 Å of vacuum and no dipole correction. The structure is r²SCAN's, and in PBEsol and RPBE it's scaled evenly to that method's own bulk volume, without being relaxed again. PBEsol+SOC adds spin–orbit coupling to PBEsol's converged potential, without further self-consistency. The self-consistent run, which gives the work function, has a Gaussian smearing of 0.06 eV, and k-points that span 60 Å or more. In its fixed potential we took the bands and their slopes at 506 k-points in r²SCAN, on a mesh that is 3 times as fine near the Fermi level. Our own script then continued each level linearly across its cell of that mesh, found the chemical potential at 300 K, and averaged the number of open channels over the electrons' energies. The bulk's values are calculated likewise, along the same direction. The nominal thickness is that of a layer that holds the conductor's atoms at the bulk's mean volume for an atom. The excess energy is at 0 K, over as much of the bulk crystal as its atoms make, with the rest as Al metal. That is a lower bound, as the conductor may form a richer compound before it can stand beside that element. 1 fΩ m² is 10⁻¹⁵ Ω m², and one quantum is 77.5 µS.", "structure_found_by": "It's a flat cut through the crystal. It keeps r²SCAN's bulk lattice along its plane, in the shortest repeat. PBEsol relaxed all its atoms, both as cut and from a shaken start with no symmetry. The shaken one ended no lower, to within 5 meV, so r²SCAN then relaxed the other. Longer repeats and other packings weren't searched, so it needn't be the lowest form, and a real film might reconstruct or break up. r²SCAN's relaxation has 0.1 eV of smearing, and k-points that span 40 Å or more. With those it also tried a start with parallel moments and one with mixed signs. No moment of 0.1 μB stayed that lowers the cell by 3 meV, so the final runs start with no spin.", "tests": "Our sums gave free electrons' exact conductance within 1% in one, two and three dimensions, but they can miscount at a node or a small gap, usually upwards, unless the mesh there is very fine. Several metals' bulk conductances are within about 1% of those that a second code, our DFT code, gave by another method, and CoSi's and CuAl2's within 3%. A finer mesh moved most tested bulks' by at most about 1%. In seven films, of Cu, Ru, Mo, NiAl, MoP, CoSi and NbAs, a cutoff of 600 eV, 5 Å more vacuum, denser k-points or a finer mesh for the bands moved r²SCAN's conductance by at most 1.1%, its excess energy by 0.4% and its work function by 0.03 eV (0.7%). ", "lab_check": "The conductance hasn't been checked against measurements. The work functions missed our check, on 24 clean faces of ten elements, in films of 1.5 nm or more, against Derry, Kern and Worth's recommended values (as arXiv:1902.07811 quotes them). On average r²SCAN's were 0.28 eV (5.9%) off, PBEsol's 0.20 eV (4.2%) and RPBE's 0.41 eV (8.7%), mostly too low, where our mark was 5%. Their changes between faces were 38 to 43% off, against a mark of 35%, though about 89% had the right sign.", "results": {"r²SCAN": {"ballistic_conductance_along": {"[011]": {"in_quanta_of_2e2_over_h_per_nm_of_width": 9.3, "per_area_of_the_cross_section_per_fOhm_m2": 0.9, "the_bulk's_per_fOhm_m2": 0.712, "over_the_bulk's": 1.26, "quanta_with_the_chemical_potential_shifted_by_eV": {"-0.2": 8.49, "-0.1": 9.33, "+0.1": 9.32, "+0.2": 8.64}, "conductivity_over_the_bulk's_if_all_states_had_one_lifetime": 0.86}, "[001]": {"in_quanta_of_2e2_over_h_per_nm_of_width": 9.59, "per_area_of_the_cross_section_per_fOhm_m2": 0.928, "the_bulk's_per_fOhm_m2": 0.734, "over_the_bulk's": 1.27, "quanta_with_the_chemical_potential_shifted_by_eV": {"-0.2": 8.87, "-0.1": 9.71, "+0.1": 9.53, "+0.2": 8.72}, "conductivity_over_the_bulk's_if_all_states_had_one_lifetime": 0.86}}, "density_of_states_at_the_chemical_potential_per_eV_and_atom_of_the_conductor": 0.604, "the_bulk's_density_of_states": 0.292, "work_function_eV": 4.31, "excess_energy_eV_per_atom": 0.474, "excess_energy_per_nominal_surface_J_m2": 1.69}, "PBEsol": {"lengths_scaled_by": 0.9993, "ballistic_conductance_along": {"[011]": {"in_quanta_of_2e2_over_h_per_nm_of_width": 10.0, "per_area_of_the_cross_section_per_fOhm_m2": 0.97, "the_bulk's_per_fOhm_m2": 0.717, "over_the_bulk's": 1.35, "quanta_with_the_chemical_potential_shifted_by_eV": {"-0.2": 8.98, "-0.1": 9.96, "+0.1": 9.86, "+0.2": 9.48}, "conductivity_over_the_bulk's_if_all_states_had_one_lifetime": 0.937}, "[001]": {"in_quanta_of_2e2_over_h_per_nm_of_width": 10.3, "per_area_of_the_cross_section_per_fOhm_m2": 0.993, "the_bulk's_per_fOhm_m2": 0.742, "over_the_bulk's": 1.34, "quanta_with_the_chemical_potential_shifted_by_eV": {"-0.2": 9.22, "-0.1": 10.2, "+0.1": 9.98, "+0.2": 9.47}, "conductivity_over_the_bulk's_if_all_states_had_one_lifetime": 0.937}}, "density_of_states_at_the_chemical_potential_per_eV_and_atom_of_the_conductor": 0.65, "the_bulk's_density_of_states": 0.302, "work_function_eV": 4.3, "excess_energy_eV_per_atom": 0.466, "excess_energy_per_nominal_surface_J_m2": 1.66}, "RPBE": {"lengths_scaled_by": 1.015, "ballistic_conductance_along": {"[011]": {"in_quanta_of_2e2_over_h_per_nm_of_width": 10.1, "per_area_of_the_cross_section_per_fOhm_m2": 0.964, "the_bulk's_per_fOhm_m2": 0.698, "over_the_bulk's": 1.38, "quanta_with_the_chemical_potential_shifted_by_eV": {"-0.2": 9.2, "-0.1": 9.93, "+0.1": 9.94, "+0.2": 9.84}, "conductivity_over_the_bulk's_if_all_states_had_one_lifetime": 1.0}, "[001]": {"in_quanta_of_2e2_over_h_per_nm_of_width": 10.3, "per_area_of_the_cross_section_per_fOhm_m2": 0.984, "the_bulk's_per_fOhm_m2": 0.727, "over_the_bulk's": 1.35, "quanta_with_the_chemical_potential_shifted_by_eV": {"-0.2": 9.35, "-0.1": 10.1, "+0.1": 10.1, "+0.2": 9.84}, "conductivity_over_the_bulk's_if_all_states_had_one_lifetime": 1.0}}, "density_of_states_at_the_chemical_potential_per_eV_and_atom_of_the_conductor": 0.641, "the_bulk's_density_of_states": 0.309, "work_function_eV": 4.16, "excess_energy_eV_per_atom": 0.407, "excess_energy_per_nominal_surface_J_m2": 1.41}, "PBEsol+SOC": {"lengths_scaled_by": 0.9993, "ballistic_conductance_along": {"[011]": {"in_quanta_of_2e2_over_h_per_nm_of_width": 7.56, "per_area_of_the_cross_section_per_fOhm_m2": 0.732, "the_bulk's_per_fOhm_m2": 0.666, "over_the_bulk's": 1.1, "quanta_with_the_chemical_potential_shifted_by_eV": {"-0.2": 7.5, "-0.1": 8.58, "+0.1": 8.42, "+0.2": 8.26}, "conductivity_over_the_bulk's_if_all_states_had_one_lifetime": 0.721}, "[001]": {"in_quanta_of_2e2_over_h_per_nm_of_width": 7.66, "per_area_of_the_cross_section_per_fOhm_m2": 0.742, "the_bulk's_per_fOhm_m2": 0.661, "over_the_bulk's": 1.12, "quanta_with_the_chemical_potential_shifted_by_eV": {"-0.2": 7.9, "-0.1": 8.79, "+0.1": 8.55, "+0.2": 8.39}, "conductivity_over_the_bulk's_if_all_states_had_one_lifetime": 0.721}}, "density_of_states_at_the_chemical_potential_per_eV_and_atom_of_the_conductor": 0.565, "the_bulk's_density_of_states": 0.302}}, "agreement_on_the_conductance_per_area": {"[011]": {"range_across_methods_as_percent_of_their_mean": 27, "it_is": "above the bulk's in every method"}, "[001]": {"range_across_methods_as_percent_of_their_mean": 28, "it_is": "above the bulk's in every method"}}, "inside_the_film": {"about": "In r²SCAN. The shares of the conductance along [011] weigh each state by its projections on the atoms' spheres, which favour d orbitals.", "layers": 5, "spacings_of_the_top_layers_in_the_bulk_and_here_A": [[1.501, 1.49], [1.501, 1.493], [1.501, 1.493]], "percent_of_the_conductance_by_layer_from_the_top": [["Al2", 22.2], ["Au", 21.2], ["Al2", 13.2], ["Au", 21.2], ["Al2", 22.2]]}, "structure_in_r²SCAN": {"repeat_A": [[4.2457, 0.0, 0.0], [0.0, 4.2457, 0.0]], "currents'_directions": {"[011]": [1.0, 0.0, 0.0], "[001]": [0.707, 0.707, 0.0]}, "atoms_A": [["Al", 4.246, 2.123, 7.517], ["Al", 2.123, 0.0, 7.517], ["Au", 2.123, 2.123, 9.007], ["Al", 2.123, 0.0, 10.5], ["Al", 4.246, 2.123, 10.5], ["Au", 4.246, 0.0, 11.993], ["Al", 4.246, 2.123, 13.483], ["Al", 2.123, 0.0, 13.483]]}, "run_times": ["r²SCAN relaxation of a bulk crystal, in VASP, 4 runs (1 to 3 atoms): 12 to 55 s each on 16 vCPUs (AMD EPYC, Intel Xeon).", "r²SCAN bands of a bulk crystal, in VASP (3 atoms): 250 s on 32 vCPUs (AMD EPYC).", "PBEsol relaxation of a bulk crystal, in VASP, 4 runs (1 to 3 atoms): 6 to 22 s each on 16 vCPUs (AMD EPYC, Intel Xeon).", "PBEsol bands of a bulk crystal, in VASP (3 atoms): 193 s on 32 vCPUs (AMD EPYC).", "RPBE relaxation of a bulk crystal, in VASP, 4 runs (1 to 3 atoms): 6 to 20 s each on 16 vCPUs (AMD EPYC, Intel Xeon).", "RPBE bands of a bulk crystal, in VASP (3 atoms): 157 s on 32 vCPUs (AMD EPYC).", "PBEsol bands with spin–orbit coupling of a bulk crystal, in VASP (3 atoms): 761 s on 32 vCPUs (Intel Xeon).", "PBEsol relaxation of a film, in VASP, 2 runs (8 atoms): 30 to 219 s each on 16 vCPUs (AMD EPYC, Intel Xeon).", "r²SCAN relaxation of a film, in VASP (8 atoms): 213 s on 16 vCPUs (Intel Xeon).", "r²SCAN single point of a film, in VASP, 2 runs (8 atoms): 284 to 312 s each on 16 vCPUs (AMD EPYC).", "r²SCAN bands of a film, in VASP (8 atoms): 1,666 s on 16 vCPUs (AMD EPYC).", "r²SCAN single point of a bulk crystal, in VASP, 2 runs (1 to 3 atoms): 20 to 73 s each on 16 vCPUs (AMD EPYC, Intel Xeon).", "PBEsol bands of a film, in VASP (8 atoms): 785 s on 16 vCPUs (Intel Xeon).", "PBEsol single point of a bulk crystal, in VASP, 2 runs (1 to 3 atoms): 5 to 31 s each on 16 vCPUs (AMD EPYC).", "RPBE bands of a film, in VASP (8 atoms): 824 s on 16 vCPUs (AMD EPYC).", "RPBE single point of a bulk crystal, in VASP, 2 runs (1 to 3 atoms): 37 to 40 s each on 16 vCPUs (AMD EPYC, Intel Xeon).", "PBEsol bands with spin–orbit coupling of a film, in VASP (8 atoms): 3,081 s on 16 vCPUs (Intel Xeon)."]}